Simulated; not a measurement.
{"formula": "Li3FeF6", "space_group": "Pna2_1", "property": "band gap", "method": {"name": "HSE06, without phonons or spin–orbit coupling", "program": "dft", "known_error": "In our tests on 44 magnetic insulators of 3d metals, HSE06 missed the measured gap, mostly an edge of absorption, by 0.7 eV on average, and was usually too wide."}, "notes": ["The least direct gap is taken within one spin.", "HSE06's band edges were sought on its k-mesh, at points where the ground state's bands lie at or near their edges, and where its own levels pointed to a narrower gap. So a place that symmetry doesn't fix is usually taken from those bands, and is only rough.", "Excitations within a partly filled d shell can absorb light far below this gap.", "Coordinates of k are in the reciprocal axes of the conventional cell.", "The remaining notes are on the crystal's structure and ground state.", "r²SCAN+U can choose the wrong magnetic order, or give one to a crystal that really has none."], "caution": "The crystal's structure or ground state is in some doubt; see the notes after the results.", "structure": {"cell": {"a": 9.52, "b": 8.434, "c": 5.003}, "sites": [["Li", "4a", 0.1026, 0.0524, 0], ["Li", "4a", 0.1247, 0.6373, 0.4916], ["Li", "4a", 0.1489, 0.4481, 0.9979], ["Fe", "4a", 0.1287, 0.2587, 0.4985], ["F", "4a", 0.0095, 0.4187, 0.675], ["F", "4a", 0.0205, 0.0918, 0.656], ["F", "4a", 0.0228, 0.2556, 0.1679], ["F", "4a", 0.2305, 0.4409, 0.3512], ["F", "4a", 0.2412, 0.2659, 0.819], ["F", "4a", 0.2489, 0.6092, 0.8155]], "relaxed_in": "r²SCAN+U (U = 2.5 eV on Fe)", "starting_structure": "a calculated one from the Materials Cloud three-dimensional crystals database, as copied in the data set Massive Atomic Diversity"}, "values": {"band_gap_eV": 5.29, "gap_type": "between opposite spins", "valence_top_at": "near k = (0.5, 0.47, 0.12)", "conduction_bottom_at": "Γ", "least_direct_gap_eV": 6.15, "least_direct_gap_at": "Γ", "sizes_of_the_largest_moments_within_atomic_spheres_μB": {"Fe": 4.11, "F": 0.1}}, "ground_state": {"method": "r²SCAN+U", "program": "dft", "energy_above_hull_meV_per_atom": 0, "band_gap_eV": 3.94, "magnetic_order": "ferromagnetic", "kind_of_order_is_decided_in_this_method": false}, "notes_on_the_results": {"notes": ["The valence top is in the majority spin, and the conduction bottom in the other.", "The remaining notes are on the crystal's structure and ground state.", "The magnetic order is undecided, since the lowest states are too close to rank with confidence.", "The gap depends on the order: in r²SCAN+U and on the same k-points, another state, with opposed spins and no net moment, has a gap that is 0.05 eV wider."]}, "run_times": {"this_property": ["HSE06 single point with band energies (40 atoms, 16 k-points, bands at 6 k-points, spin-polarised): 2.9 min on 16 vCPUs (AMD EPYC)."]}}